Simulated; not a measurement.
{"formula": "Ba2NbO3N", "space_group": "Cmcm", "property": "infrared spectrum", "method": {"name": "r²SCAN, from the harmonic vibrations at Γ and the Born charges", "program": "dft", "known_error": "In our tests of r²SCAN on 200 measured infrared and Raman lines of 41 crystals, half of the frequencies were within 1.6% and nine in ten within 7%, soft ones worst, but no intensity was compared with a measurement."}, "notes": ["By symmetry, the optical modes are 5Ag + 5B1g + 2B2g + 3B3g, seen in Raman spectra alone; 6B1u + 8B2u + 6B3u, seen in infrared spectra alone; and 4Au, seen in neither.", "Only a few kinds of bond are examined in naming a mode's motion, so it may also stretch others.", "The lines are at their harmonic, transverse frequencies, and a negative one is imaginary. Stability away from Γ wasn't calculated. Intensities are areas, averaged over directions and for a mole of the formula as it's written. A relative one has the largest as 100, and is null where symmetry forbids the line. Brackets give the direction of the field that is absorbed. Only the main shares of the kinetic energy are given."], "caution": "Some of these results are doubtful; see the notes after them.", "values": {"infrared_active_lines": 20, "strongest_line_cm-1": null, "as_calculated_for_the_unstable_structure": {"strongest_line_cm-1": null, "its_intensity_km_per_mol": null, "total_intensity_km_per_mol": 14899, "highest_polar_longitudinal_frequency_cm-1": 918, "lines": [{"frequency_cm-1": -194, "symmetry": "B1u (∥ c)", "relative_intensity": 100, "raman_active": false, "kinetic_energy": "Nb 42%, O 39%, N 19%", "motion": "stretches Nb–O and Nb–N"}, {"frequency_cm-1": 94, "symmetry": "Ag", "relative_intensity": null, "raman_active": true, "kinetic_energy": "Ba 96%"}, {"frequency_cm-1": 95, "symmetry": "B2g", "relative_intensity": null, "raman_active": true, "kinetic_energy": "Ba 100%"}, {"frequency_cm-1": 97, "symmetry": "B1g", "relative_intensity": null, "raman_active": true, "kinetic_energy": "Ba 100%"}, {"frequency_cm-1": 99, "symmetry": "Au", "relative_intensity": null, "raman_active": false, "kinetic_energy": "Ba 87%"}, {"frequency_cm-1": 103, "symmetry": "B2u (∥ b)", "relative_intensity": 47, "raman_active": false, "kinetic_energy": "O 52%, Nb 33%", "motion": "stretches Nb–O"}, {"frequency_cm-1": 107, "symmetry": "B1g", "relative_intensity": null, "raman_active": true, "kinetic_energy": "Ba 98%"}, {"frequency_cm-1": 108, "symmetry": "B3g", "relative_intensity": null, "raman_active": true, "kinetic_energy": "Ba 95%"}, {"frequency_cm-1": 111, "symmetry": "B3u (∥ a)", "relative_intensity": 0, "raman_active": false, "kinetic_energy": "Ba 85%"}, {"frequency_cm-1": 128, "symmetry": "B2u (∥ b)", "relative_intensity": 8, "raman_active": false, "kinetic_energy": "Ba 85%"}, {"frequency_cm-1": 134, "symmetry": "B1u (∥ c)", "relative_intensity": 5, "raman_active": false, "kinetic_energy": "O 37%, Ba 33%, Nb 28%"}, {"frequency_cm-1": 137, "symmetry": "Au", "relative_intensity": null, "raman_active": false, "kinetic_energy": "O 77%"}, {"frequency_cm-1": 145, "symmetry": "B2u (∥ b)", "relative_intensity": 1, "raman_active": false, "kinetic_energy": "Nb 43%, Ba 39%, O 15%"}, {"frequency_cm-1": 151, "symmetry": "Ag", "relative_intensity": null, "raman_active": true, "kinetic_energy": "Ba 99%"}, {"frequency_cm-1": 164, "symmetry": "B3u (∥ a)", "relative_intensity": 6, "raman_active": false, "kinetic_energy": "Ba 34%, Nb 32%, O 31%"}, {"frequency_cm-1": 181, "symmetry": "B3u (∥ a)", "relative_intensity": 0, "raman_active": false, "kinetic_energy": "O 62%, Ba 17%, N 16%"}, {"frequency_cm-1": 185, "symmetry": "B1u (∥ c)", "relative_intensity": 0, "raman_active": false, "kinetic_energy": "O 77%, N 22%"}, {"frequency_cm-1": 214, "symmetry": "Ag", "relative_intensity": null, "raman_active": true, "kinetic_energy": "O 78%, Nb 21%"}, {"frequency_cm-1": 221, "symmetry": "B3g", "relative_intensity": null, "raman_active": true, "kinetic_energy": "O 76%, Nb 23%"}, {"frequency_cm-1": 224, "symmetry": "B1g", "relative_intensity": null, "raman_active": true, "kinetic_energy": "Nb 87%"}, {"frequency_cm-1": 224, "symmetry": "B1u (∥ c)", "relative_intensity": 2, "raman_active": false, "kinetic_energy": "N 52%, O 39%"}, {"frequency_cm-1": 254, "symmetry": "B2u (∥ b)", "relative_intensity": 7, "raman_active": false, "kinetic_energy": "O 76%, N 23%"}, {"frequency_cm-1": 256, "symmetry": "B2g", "relative_intensity": null, "raman_active": true, "kinetic_energy": "O 100%"}, {"frequency_cm-1": 265, "symmetry": "B1g", "relative_intensity": null, "raman_active": true, "kinetic_energy": "O 100%"}, {"frequency_cm-1": 310, "symmetry": "Au", "relative_intensity": null, "raman_active": false, "kinetic_energy": "O 63%, N 37%"}, {"frequency_cm-1": 354, "symmetry": "Ag", "relative_intensity": null, "raman_active": true, "kinetic_energy": "Nb 74%, O 23%"}, {"frequency_cm-1": 357, "symmetry": "B3g", "relative_intensity": null, "raman_active": true, "kinetic_energy": "Nb 74%, O 22%"}, {"frequency_cm-1": 374, "symmetry": "B3u (∥ a)", "relative_intensity": 37, "raman_active": false, "kinetic_energy": "O 56%, Nb 39%", "motion": "stretches Nb–O"}, {"frequency_cm-1": 403, "symmetry": "B3u (∥ a)", "relative_intensity": 2, "raman_active": false, "kinetic_energy": "O 76%, N 23%"}, {"frequency_cm-1": 405, "symmetry": "Au", "relative_intensity": null, "raman_active": false, "kinetic_energy": "N 52%, O 48%"}, {"frequency_cm-1": 418, "symmetry": "B1g", "relative_intensity": null, "raman_active": true, "kinetic_energy": "O 89%", "motion": "stretches Nb–O"}, {"frequency_cm-1": 418, "symmetry": "B1u (∥ c)", "relative_intensity": 5, "raman_active": false, "kinetic_energy": "O 84%, N 16%", "motion": "stretches Nb–O"}, {"frequency_cm-1": 432, "symmetry": "B2u (∥ b)", "relative_intensity": 5, "raman_active": false, "kinetic_energy": "O 82%, N 17%", "motion": "stretches Nb–O"}, {"frequency_cm-1": 451, "symmetry": "B2u (∥ b)", "relative_intensity": 2, "raman_active": false, "kinetic_energy": "O 96%", "motion": "stretches Nb–O"}, {"frequency_cm-1": 462, "symmetry": "B3u (∥ a)", "relative_intensity": 2, "raman_active": false, "kinetic_energy": "O 50%, N 49%"}, {"frequency_cm-1": 502, "symmetry": "B2u (∥ b)", "relative_intensity": 2, "raman_active": false, "kinetic_energy": "N 65%, O 35%"}, {"frequency_cm-1": 517, "symmetry": "B1u (∥ c)", "relative_intensity": 34, "raman_active": false, "kinetic_energy": "N 86%", "motion": "stretches Nb–N"}, {"frequency_cm-1": 561, "symmetry": "Ag", "relative_intensity": null, "raman_active": true, "kinetic_energy": "O 99%", "motion": "stretches Nb–O"}, {"frequency_cm-1": 893, "symmetry": "B2u (∥ b)", "relative_intensity": 7, "raman_active": false, "kinetic_energy": "N 81%, O 18%", "motion": "stretches Nb–N"}]}}, "structure": {"cell": {"a": 13.376, "b": 5.87, "c": 5.829}, "sites": [["Ba", "8g", 0.1449, 0.2356, 0.25], ["Nb", "4c", 0, 0.7291, 0.25], ["O", "4a", 0, 0, 0], ["O", "8g", 0.151, 0.7602, 0.25], ["N", "4b", 0, 0.5, 0]], "relaxed_in": "r²SCAN", "starting_structure": "a calculated one from the Open Quantum Materials Database"}, "ground_state": {"method": "r²SCAN", "program": "dft", "energy_above_hull_meV_per_atom": 0, "magnetic_order": "none"}, "notes_on_the_results": {"notes": ["The mode at 194i cm⁻¹ would give the strongest line if its frequency were real. No line or strength counts as a value, since the structure is unstable.", "The Born charges, as means over directions and each element's atoms, are 2.67 for Ba, 7.93 for Nb, −2.93 for O and −4.49 for N. A line's dipole needn't follow from the mean Born charges, since their principal values run from 5.14 to 10.69 for Nb, from −5.38 to −1.67 for O and from −9.47 to −1.58 for N.", "An imaginary frequency means that in r²SCAN the crystal would distort along that vibration. Moving the atoms along the vibration at 194i cm⁻¹ would lower the space group to Cmc2_1.", "The remaining notes are on the crystal's structure and ground state.", "At its size, the gap in r²SCAN is typically 20 to 40% too narrow, by our tests, and can be under half the real one."]}, "run_times": {"this_property": ["r²SCAN DFPT Γ-point phonons, permittivity and Born charges with their ground state (14 atoms, 120 k-points, 675-point k-mesh for the density and further k-points of its own for the field's response): 2.6 min on 16 vCPUs (AMD EPYC)."]}}